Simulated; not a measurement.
{"material": "amorphous Ca₀.₆Be₀.₄O₁ on GaN", "family": "amorphous insulators on GaN and silicon carbide", "design": {"channel": "GaN", "host": "Ca", "guest": "Be", "share": 0.4, "nitrogen": 0}, "what": "one periodic stack of amorphous Ca₀.₆Be₀.₄O₁ and GaN(0001), with two interfaces", "formula": "Be26Ca39Ga120H18N120O74", "method": "Quenched from the melt with the learned potential PET-MAD, and partly relaxed in r²SCAN with the channel's inner planes held. The barriers use this stack's line-up, HSE06 edges for the channel, and dielectric-dependent PBE0 edges for the vibrating glass. The channel is two mirrored halves, whose backs are capped with hydrogen and face each other across a gap.", "check_against_measurements": {"summary": "Barriers for holes were compared with 18 photoemission values from three groups, mostly of simple oxides on GaN. A change of insulator within one group's values was 0.63 eV off, against 1.03 eV for predicting no change, but among the metal oxides alone it was hardly better than predicting no change. Barriers for electrons failed the same check (1.6 eV off, no better than no change), and oxynitrides, the interface's own dipole and the other properties are unchecked.", "properties": {"barrier for holes": {"bar": "missed, with an error in a change of 0.63 eV, where 0.5 was allowed and predicting no change gives 1.03", "least_change_taken_as_resolved": "0.65 eV"}}, "failed": {"barrier for electrons": "an error in a change of 1.63 eV, against a bar of 0.50 and 1.60 for predicting no change"}}, "known_limit": "Against 12 measured cases on GaN and SiC, ten of this method's conduction edges were within about 0.8 eV, as often high as low. MgO's was about 3 eV too low, and that of an oxide of Al and Ti 1.5 eV too high. So a change in the barrier for electrons between insulators was no better than predicting none.", "caveats": ["By our own rule, a cell is partly crystallised if its cations' strongest Bragg peak is over half a perfect crystal's. Glassy ones have 0.15 to 0.4 of it, and some lie between.", "The hybrid's gaps of these glasses can miss those of real films by about 2 eV either way. Silica's is 9.9 eV against a measured 8.9 (Afanas'ev and Stesmans, 2000), and MgO's barriers on GaN are 2.3 eV for holes and 0.1 for electrons, against a measured 1.2 and 2.8 (Supardan and colleagues, 2019)."], "quench_ps": 13.8, "partly_crystallised": false, "strongest_bragg_peak_of_the_cations": 0.143, "barriers_ev": {"electrons": 0.659, "holes": 1.942}, "r2scan_gap_at_one_k_point_ev": 1.926, "largest_force_left_ev_angstrom": 0.063, "structure_from_learned_potential": {"lattice_angstrom": [[9.567, 5.524, 0.0], [-9.567, 5.524, 0.0], [0.0, 0.0, 52.595]], "sites_fractional": [["Ga", 0.0012, 0.4986, 0.5316], ["Ga", 0.1686, 0.8407, 0.5342], ["Ga", 0.9967, 0.9958, 0.5345], ["Ga", 0.1583, 0.3293, 0.5336], ["Ga", 0.3342, 0.6596, 0.5339], ["Ga", 0.337, 0.1727, 0.5339], ["Ga", 0.5051, 0.4964, 0.5331], ["Ga", 0.6594, 0.839, 0.5351], ["Ga", 0.5018, 0.0055, 0.5339], ["Ga", 0.6671, 0.332, 0.5316], ["Ga", 0.8403, 0.6686, 0.5326], ["Ga", 0.8336, 0.1717, 0.5354], ["N", 0.1695, 0.6699, 0.5227], ["N", 0.3351, 0.0041, 0.5215], ["N", 0.164, 0.1638, 0.5222], ["N", 0.3341, 0.4934, 0.5214], ["N", 0.4944, 0.833, 0.5216], ["N", 0.503, 0.3332, 0.5196], ["N", 0.67, 0.6737, 0.5231], ["N", 0.8307, 0.0014, 0.523], ["N", 0.6691, 0.1672, 0.5207], ["N", 0.8348, 0.5005, 0.52], ["N", 0.0021, 0.8346, 0.5206], ["N", 0.9971, 0.3324, 0.52], ["Ga", 0.1675, 0.6677, 0.4847], ["Ga", 0.3339, 0.0008, 0.4845], ["Ga", 0.1665, 0.1662, 0.4848], ["Ga", 0.3332, 0.4986, 0.4844], ["Ga", 0.4994, 0.8334, 0.4845], ["Ga", 0.5001, 0.3331, 0.4834], ["Ga", 0.6671, 0.6681, 0.4849], ["Ga", 0.833, 0.0005, 0.4851], ["Ga", 0.6675, 0.1666, 0.4841], ["Ga", 0.8333, 0.4999, 0.4835], ["Ga", 0.0007, 0.8339, 0.484], ["Ga", 0.9992, 0.3325, 0.4837], ["N", 0.0, 0.5, 0.4719], ["N", 0.1667, 0.8333, 0.4719], ["N", 0.0, 0.0, 0.4719], ["N", 0.1667, 0.3333, 0.4719], ["N", 0.3333, 0.6667, 0.4719], ["N", 0.3333, 0.1667, 0.4719], ["N", 0.5, 0.5, 0.4719], ["N", 0.6667, 0.8333, 0.4719], ["N", 0.5, 0.0, 0.4719], ["N", 0.6667, 0.3333, 0.4719], ["N", 0.8333, 0.6667, 0.4719], ["N", 0.8333, 0.1667, 0.4719], ["Ga", 0.0, 0.5, 0.4347], ["Ga", 0.1667, 0.8333, 0.4347], ["Ga", 0.0, 0.0, 0.4347], ["Ga", 0.1667, 0.3333, 0.4347], ["Ga", 0.3333, 0.6667, 0.4347], ["Ga", 0.3333, 0.1667, 0.4347], ["Ga", 0.5, 0.5, 0.4347], ["Ga", 0.6667, 0.8333, 0.4347], ["Ga", 0.5, 0.0, 0.4347], ["Ga", 0.6667, 0.3333, 0.4347], ["Ga", 0.8333, 0.6667, 0.4347], ["Ga", 0.8333, 0.1667, 0.4347], ["N", 0.1667, 0.6667, 0.4225], ["N", 0.3333, 1.0, 0.4225], ["N", 0.1667, 0.1667, 0.4225], ["N", 0.3333, 0.5, 0.4225], ["N", 0.5, 0.8333, 0.4225], ["N", 0.5, 0.3333, 0.4225], ["N", 0.6667, 0.6667, 0.4225], ["N", 0.8333, 1.0, 0.4225], ["N", 0.6667, 0.1667, 0.4225], ["N", 0.8333, 0.5, 0.4225], ["N", 0.0, 0.8333, 0.4225], ["N", 1.0, 0.3333, 0.4225], ["Ga", 0.1667, 0.6667, 0.3853], ["Ga", 0.3333, 1.0, 0.3853], ["Ga", 0.1667, 0.1667, 0.3853], ["Ga", 0.3333, 0.5, 0.3853], ["Ga", 0.5, 0.8333, 0.3853], ["Ga", 0.5, 0.3333, 0.3853], ["Ga", 0.6667, 0.6667, 0.3853], ["Ga", 0.8333, 1.0, 0.3853], ["Ga", 0.6667, 0.1667, 0.3853], ["Ga", 0.8333, 0.5, 0.3853], ["Ga", 0.0, 0.8333, 0.3853], ["Ga", 1.0, 0.3333, 0.3853], ["N", 0.0, 0.5, 0.3732], ["N", 0.1667, 0.8333, 0.3732], ["N", 0.0, 0.0, 0.3732], ["N", 0.1667, 0.3333, 0.3732], ["N", 0.3333, 0.6667, 0.3732], ["N", 0.3333, 0.1667, 0.3732], ["N", 0.5, 0.5, 0.3732], ["N", 0.6667, 0.8333, 0.3732], ["N", 0.5, 0.0, 0.3732], ["N", 0.6667, 0.3333, 0.3732], ["N", 0.8333, 0.6667, 0.3732], ["N", 0.8333, 0.1667, 0.3732], ["Ga", 0.0, 0.5, 0.3359], ["Ga", 0.1667, 0.8333, 0.3359], ["Ga", 0.0, 0.0, 0.3359], ["Ga", 0.1667, 0.3333, 0.3359], ["Ga", 0.3333, 0.6667, 0.3359], ["Ga", 0.3333, 0.1667, 0.3359], ["Ga", 0.5, 0.5, 0.3359], ["Ga", 0.6667, 0.8333, 0.3359], ["Ga", 0.5, 0.0, 0.3359], ["Ga", 0.6667, 0.3333, 0.3359], ["Ga", 0.8333, 0.6667, 0.3359], ["Ga", 0.8333, 0.1667, 0.3359], ["N", 0.1667, 0.6667, 0.3238], ["N", 0.3333, 1.0, 0.3238], ["N", 0.1667, 0.1667, 0.3238], ["N", 0.3333, 0.5, 0.3238], ["N", 0.5, 0.8333, 0.3238], ["N", 0.5, 0.3333, 0.3238], ["N", 0.6667, 0.6667, 0.3238], ["N", 0.8333, 1.0, 0.3238], ["N", 0.6667, 0.1667, 0.3238], ["N", 0.8333, 0.5, 0.3238], ["N", 0.0, 0.8333, 0.3238], ["N", 1.0, 0.3333, 0.3238], ["H", 0.3333, 1.0, 0.3044], ["H", 0.1667, 0.1667, 0.3044], ["H", 0.3333, 0.5, 0.3044], ["H", 0.5, 0.8333, 0.3044], ["H", 0.6667, 0.6667, 0.3044], ["H", 0.6667, 0.1667, 0.3044], ["H", 0.8333, 0.5, 0.3044], ["H", 0.0, 0.8333, 0.3044], ["H", 1.0, 0.3333, 0.3044], ["Ga", 0.0038, 0.4983, 0.9998], ["Ga", 0.1649, 0.8324, 0.9984], ["Ga", 0.9987, 0.0002, 0.0005], ["Ga", 0.1621, 0.3243, 0.9982], ["Ga", 0.3348, 0.6688, 0.999], ["Ga", 0.3302, 0.1627, 0.9994], ["Ga", 0.4996, 0.4964, 0.0003], ["Ga", 0.6634, 0.8307, 0.0005], ["Ga", 0.5019, 0.0024, 0.9988], ["Ga", 0.6667, 0.3298, 0.0017], ["Ga", 0.8338, 0.6687, 0.0], ["Ga", 0.8275, 0.1623, 0.9984], ["N", 0.1673, 0.6675, 0.0122], ["N", 0.3317, 0.9968, 0.0113], ["N", 0.1668, 0.1651, 0.013], ["N", 0.3308, 0.4973, 0.0105], ["N", 0.4983, 0.8341, 0.0119], ["N", 0.4978, 0.3299, 0.0121], ["N", 0.6657, 0.6633, 0.0129], ["N", 0.8304, 0.9979, 0.012], ["N", 0.6661, 0.1642, 0.0133], ["N", 0.836, 0.5016, 0.0115], ["N", 0.0002, 0.8326, 0.0117], ["N", 0.9978, 0.3287, 0.0111], ["Ga", 0.1671, 0.6673, 0.049], ["Ga", 0.3332, 0.9994, 0.0486], ["Ga", 0.1671, 0.167, 0.0494], ["Ga", 0.3325, 0.4996, 0.0485], ["Ga", 0.4995, 0.8337, 0.049], ["Ga", 0.4992, 0.3326, 0.0493], ["Ga", 0.6667, 0.6663, 0.0495], ["Ga", 0.833, 0.0002, 0.049], ["Ga", 0.6667, 0.1656, 0.0496], ["Ga", 0.8343, 0.5007, 0.0491], ["Ga", 0.0007, 0.8334, 0.0491], ["Ga", 0.9997, 0.3322, 0.0486], ["N", 0.0, 0.5, 0.0615], ["N", 0.1667, 0.8333, 0.0615], ["N", 0.0, 0.0, 0.0615], ["N", 0.1667, 0.3333, 0.0615], ["N", 0.3333, 0.6667, 0.0615], ["N", 0.3333, 0.1667, 0.0615], ["N", 0.5, 0.5, 0.0615], ["N", 0.6667, 0.8333, 0.0615], ["N", 0.5, 0.0, 0.0615], ["N", 0.6667, 0.3333, 0.0615], ["N", 0.8333, 0.6667, 0.0615], ["N", 0.8333, 0.1667, 0.0615], ["Ga", 0.0, 0.5, 0.0988], ["Ga", 0.1667, 0.8333, 0.0988], ["Ga", 0.0, 0.0, 0.0988], ["Ga", 0.1667, 0.3333, 0.0988], ["Ga", 0.3333, 0.6667, 0.0988], ["Ga", 0.3333, 0.1667, 0.0988], ["Ga", 0.5, 0.5, 0.0988], ["Ga", 0.6667, 0.8333, 0.0988], ["Ga", 0.5, 0.0, 0.0988], ["Ga", 0.6667, 0.3333, 0.0988], ["Ga", 0.8333, 0.6667, 0.0988], ["Ga", 0.8333, 0.1667, 0.0988], ["N", 0.1667, 0.6667, 0.1109], ["N", 0.3333, 1.0, 0.1109], ["N", 0.1667, 0.1667, 0.1109], ["N", 0.3333, 0.5, 0.1109], ["N", 0.5, 0.8333, 0.1109], ["N", 0.5, 0.3333, 0.1109], ["N", 0.6667, 0.6667, 0.1109], ["N", 0.8333, 1.0, 0.1109], ["N", 0.6667, 0.1667, 0.1109], ["N", 0.8333, 0.5, 0.1109], ["N", 0.0, 0.8333, 0.1109], ["N", 1.0, 0.3333, 0.1109], ["Ga", 0.1667, 0.6667, 0.1481], ["Ga", 0.3333, 1.0, 0.1481], ["Ga", 0.1667, 0.1667, 0.1481], ["Ga", 0.3333, 0.5, 0.1481], ["Ga", 0.5, 0.8333, 0.1481], ["Ga", 0.5, 0.3333, 0.1481], ["Ga", 0.6667, 0.6667, 0.1481], ["Ga", 0.8333, 1.0, 0.1481], ["Ga", 0.6667, 0.1667, 0.1481], ["Ga", 0.8333, 0.5, 0.1481], ["Ga", 0.0, 0.8333, 0.1481], ["Ga", 1.0, 0.3333, 0.1481], ["N", 0.0, 0.5, 0.1603], ["N", 0.1667, 0.8333, 0.1603], ["N", 0.0, 0.0, 0.1603], ["N", 0.1667, 0.3333, 0.1603], ["N", 0.3333, 0.6667, 0.1603], ["N", 0.3333, 0.1667, 0.1603], ["N", 0.5, 0.5, 0.1603], ["N", 0.6667, 0.8333, 0.1603], ["N", 0.5, 0.0, 0.1603], ["N", 0.6667, 0.3333, 0.1603], ["N", 0.8333, 0.6667, 0.1603], ["N", 0.8333, 0.1667, 0.1603], ["Ga", 0.0, 0.5, 0.1975], ["Ga", 0.1667, 0.8333, 0.1975], ["Ga", 0.0, 0.0, 0.1975], ["Ga", 0.1667, 0.3333, 0.1975], ["Ga", 0.3333, 0.6667, 0.1975], ["Ga", 0.3333, 0.1667, 0.1975], ["Ga", 0.5, 0.5, 0.1975], ["Ga", 0.6667, 0.8333, 0.1975], ["Ga", 0.5, 0.0, 0.1975], ["Ga", 0.6667, 0.3333, 0.1975], ["Ga", 0.8333, 0.6667, 0.1975], ["Ga", 0.8333, 0.1667, 0.1975], ["N", 0.1667, 0.6667, 0.2097], ["N", 0.3333, 1.0, 0.2097], ["N", 0.1667, 0.1667, 0.2097], ["N", 0.3333, 0.5, 0.2097], ["N", 0.5, 0.8333, 0.2097], ["N", 0.5, 0.3333, 0.2097], ["N", 0.6667, 0.6667, 0.2097], ["N", 0.8333, 1.0, 0.2097], ["N", 0.6667, 0.1667, 0.2097], ["N", 0.8333, 0.5, 0.2097], ["N", 0.0, 0.8333, 0.2097], ["N", 1.0, 0.3333, 0.2097], ["H", 0.3333, 1.0, 0.2291], ["H", 0.1667, 0.1667, 0.2291], ["H", 0.3333, 0.5, 0.2291], ["H", 0.5, 0.8333, 0.2291], ["H", 0.6667, 0.6667, 0.2291], ["H", 0.6667, 0.1667, 0.2291], ["H", 0.8333, 0.5, 0.2291], ["H", 0.0, 0.8333, 0.2291], ["H", 1.0, 0.3333, 0.2291], ["Ca", 0.2146, 0.6284, 0.7505], ["Be", 0.6038, 0.7513, 0.624], ["O", 0.4482, 0.9016, 0.9101], ["Ca", 0.3584, 0.0105, 0.7333], ["O", 0.8261, 0.5949, 0.6562], ["O", 0.6394, 0.8323, 0.6957], ["Be", 0.4505, 0.7134, 0.5868], ["Ca", 0.4392, 0.8204, 0.6792], ["O", 0.594, 0.8786, 0.8069], ["O", 0.031, 0.5255, 0.9647], ["O", 0.4959, 0.6293, 0.6073], ["O", 0.1181, 0.7171, 0.6282], ["O", 0.1731, 0.8688, 0.5693], ["Ca", 0.9626, 0.8078, 0.6378], ["Be", 0.7125, 0.3259, 0.8547], ["Ca", 0.3252, 0.4892, 0.945], ["Be", 0.5303, 0.3364, 0.5783], ["Ca", 0.1233, 0.0061, 0.6983], ["O", 0.1577, 0.8051, 0.9624], ["O", 0.0831, 0.4776, 0.7202], ["O", 0.7856, 0.7022, 0.7007], ["Be", 0.7195, 0.3192, 0.9063], ["Ca", 0.3605, 0.5439, 0.6452], ["O", 0.5263, 0.7941, 0.6433], ["O", 0.5242, 0.0311, 0.9642], ["O", 0.9813, 0.8018, 0.8161], ["O", 0.9087, 0.5493, 0.7016], ["O", 0.6023, 0.9614, 0.7468], ["O", 0.6399, 0.7865, 0.9666], ["Ca", 0.6082, 0.913, 0.9367], ["O", 0.4683, 0.6755, 0.7447], ["O", 0.7676, 0.3001, 0.8799], ["Ca", 0.1683, 0.6758, 0.5888], ["O", 0.2323, 0.5901, 0.6715], ["Be", 0.4765, 0.0844, 0.6612], ["O", 0.3619, 0.8096, 0.7196], ["Be", 0.9925, 0.3404, 0.5788], ["O", 0.5303, 0.036, 0.5681], ["O", 0.1374, 0.9867, 0.6104], ["O", 0.8713, 0.8008, 0.7698], ["Be", 0.7775, 0.8313, 0.6906], ["O", 0.1508, 0.8755, 0.6678], ["Be", 0.8527, 0.7605, 0.7987], ["O", 0.528, 0.2957, 0.6078], ["Ca", 0.5082, 0.3171, 0.9423], ["O", 0.0546, 0.6467, 0.7723], ["O", 0.7619, 0.8195, 0.6213], ["Ca", 0.0022, 0.602, 0.8148], ["Be", 0.9406, 0.4278, 0.7071], ["O", 0.9585, 0.7428, 0.8934], ["Ca", 0.7353, 0.9921, 0.6494], ["O", 0.755, 0.303, 0.6468], ["O", 0.7048, 0.4522, 0.9112], ["O", 0.8099, 0.6739, 0.9638], ["Ca", 0.8407, 0.5034, 0.9481], ["O", 0.0193, 0.02, 0.9664], ["Ca", 0.5505, 0.6065, 0.7109], ["Be", 0.9992, 0.103, 0.6631], ["Be", 0.6702, 0.1772, 0.9553], ["Be", 0.6611, 0.6619, 0.9634], ["O", 0.6089, 0.5925, 0.8632], ["O", 0.6883, 0.3599, 0.5671], ["Be", 0.2194, 0.8438, 0.6448], ["O", 0.3831, 0.1507, 0.9052], ["O", 0.696, 0.6748, 0.8071], ["Ca", 0.5005, 0.3743, 0.8832], ["Ca", 0.6403, 0.4831, 0.8298], ["O", 0.1634, 0.2943, 0.9633], ["Be", 0.28, 0.2024, 0.9135], ["Be", 0.4858, 0.818, 0.7357], ["Ca", 0.5262, 0.0839, 0.8875], ["Ca", 0.0788, 0.8469, 0.8577], ["O", 0.6393, 0.0128, 0.6124], ["O", 0.3472, 0.988, 0.7744], ["Be", 0.8362, 0.6122, 0.6851], ["O", 0.6232, 0.8399, 0.5712], ["Ca", 0.7201, 0.2385, 0.6013], ["Ca", 0.1882, 0.392, 0.6939], ["Be", 0.0616, 0.2873, 0.6238], ["Ca", 0.942, 0.5421, 0.8762], ["Ca", 0.7408, 0.6882, 0.899], ["Ca", 0.7259, 0.0566, 0.7116], ["Be", 0.3941, 0.2695, 0.6877], ["O", 0.5322, 0.4807, 0.5674], ["O", 0.555, 0.269, 0.8513], ["O", 0.526, 0.5114, 0.9644], ["O", 0.1377, 0.1079, 0.9252], ["Ca", 0.6527, 0.7911, 0.7741], ["O", 0.1217, 0.8556, 0.7282], ["Ca", 0.5432, 0.0154, 0.7865], ["O", 0.9922, 0.3618, 0.6101], ["O", 0.7987, 0.1516, 0.9637], ["O", 0.1082, 0.6784, 0.8506], ["Ca", 0.699, 0.6835, 0.5838], ["Ca", 0.6314, 0.7693, 0.8374], ["O", 0.3614, 0.3664, 0.9149], ["Be", 0.1685, 0.6674, 0.9619], ["O", 0.3917, 0.9455, 0.6433], ["Ca", 0.3247, 0.4126, 0.586], ["Ca", 0.9775, 0.5002, 0.6456], ["O", 0.6695, 0.1992, 0.9248], ["Ca", 0.2488, 0.1687, 0.6378], ["O", 0.8002, 0.8966, 0.9187], ["Ca", 0.3421, 0.9725, 0.938], ["O", 0.3151, 0.1553, 0.9643], ["O", 0.424, 0.4308, 0.6823], ["Ca", 0.1443, 0.7102, 0.6977], ["O", 0.1207, 0.3273, 0.5675], ["Ca", 0.6165, 0.3971, 0.6453], ["O", 0.3383, 0.1779, 0.7112], ["Ca", 0.8632, 0.0273, 0.5946], ["Be", 0.5617, 0.9411, 0.5853], ["O", 0.3736, 0.2106, 0.5678], ["O", 0.858, 0.6408, 0.5672], ["Be", 0.8379, 0.4942, 0.5684], ["O", 0.8173, 0.4505, 0.8379], ["O", 0.8517, 0.2802, 0.6941], ["O", 0.8488, 0.1933, 0.5704], ["O", 0.2217, 0.3481, 0.6249], ["O", 0.9737, 0.4792, 0.5674], ["O", 0.9765, 0.9553, 0.569], ["Be", 0.7391, 0.2354, 0.6725], ["Be", 0.1706, 0.148, 0.956], ["Be", 0.4832, 0.8914, 0.6253], ["O", 0.3308, 0.622, 0.5682], ["Ca", 0.917, 0.6798, 0.7401], ["Ca", 0.9829, 0.8695, 0.935], ["O", 0.1403, 0.189, 0.6746], ["O", 0.3094, 0.6693, 0.9639], ["O", 0.4382, 0.2013, 0.664], ["Be", 0.0886, 0.9336, 0.583], ["O", 0.6757, 0.3187, 0.9672], ["O", 0.9625, 0.1373, 0.6364], ["Ca", 0.3661, 0.0426, 0.5931], ["Ca", 0.1173, 0.876, 0.778], ["Ca", 0.9427, 0.125, 0.9372], ["O", 0.8932, 0.9647, 0.6773], ["O", 0.6028, 0.0799, 0.6764], ["O", 0.4109, 0.8214, 0.5994]]}, "structure_after_r2scan": {"lattice_angstrom": [[9.567, 5.524, 0.0], [-9.567, 5.524, 0.0], [0.0, 0.0, 52.595]], "sites_fractional": [["Ga", 0.0007, 0.4988, 0.5314], ["Ga", 0.1685, 0.8416, 0.5341], ["Ga", 0.9967, 0.9963, 0.5344], ["Ga", 0.1577, 0.3297, 0.5337], ["Ga", 0.334, 0.6604, 0.5337], ["Ga", 0.337, 0.1733, 0.5339], ["Ga", 0.5045, 0.4969, 0.5329], ["Ga", 0.6591, 0.8397, 0.5349], ["Ga", 0.5022, 0.0063, 0.5339], ["Ga", 0.6657, 0.3317, 0.532], ["Ga", 0.8403, 0.6696, 0.5328], ["Ga", 0.8335, 0.1723, 0.5352], ["N", 0.169, 0.6704, 0.5228], ["N", 0.3353, 0.0047, 0.5216], ["N", 0.1639, 0.1646, 0.5223], ["N", 0.3334, 0.4938, 0.5215], ["N", 0.4946, 0.834, 0.5216], ["N", 0.5031, 0.3339, 0.5196], ["N", 0.67, 0.6744, 0.5232], ["N", 0.8307, 0.002, 0.523], ["N", 0.6691, 0.1682, 0.5209], ["N", 0.8337, 0.5004, 0.5203], ["N", 0.002, 0.8351, 0.5206], ["N", 0.997, 0.3329, 0.52], ["Ga", 0.1675, 0.668, 0.4846], ["Ga", 0.334, 0.001, 0.4845], ["Ga", 0.1664, 0.1664, 0.4848], ["Ga", 0.333, 0.4985, 0.4844], ["Ga", 0.4993, 0.8337, 0.4844], ["Ga", 0.5002, 0.3331, 0.4834], ["Ga", 0.6672, 0.6683, 0.4848], ["Ga", 0.833, 0.0006, 0.485], ["Ga", 0.6675, 0.1668, 0.4841], ["Ga", 0.833, 0.4998, 0.4836], ["Ga", 0.0006, 0.8339, 0.4839], ["Ga", 0.9993, 0.3325, 0.4836], ["N", 0.0, 0.5, 0.4719], ["N", 0.1667, 0.8333, 0.4719], ["N", 0.0, 0.0, 0.4719], ["N", 0.1667, 0.3333, 0.4719], ["N", 0.3333, 0.6667, 0.4719], ["N", 0.3333, 0.1667, 0.4719], ["N", 0.5, 0.5, 0.4719], ["N", 0.6667, 0.8333, 0.4719], ["N", 0.5, 0.0, 0.4719], ["N", 0.6667, 0.3333, 0.4719], ["N", 0.8333, 0.6667, 0.4719], ["N", 0.8333, 0.1667, 0.4719], ["Ga", 0.0, 0.5, 0.4347], ["Ga", 0.1667, 0.8333, 0.4347], ["Ga", 0.0, 0.0, 0.4347], ["Ga", 0.1667, 0.3333, 0.4347], ["Ga", 0.3333, 0.6667, 0.4347], ["Ga", 0.3333, 0.1667, 0.4347], ["Ga", 0.5, 0.5, 0.4347], ["Ga", 0.6667, 0.8333, 0.4347], ["Ga", 0.5, 0.0, 0.4347], ["Ga", 0.6667, 0.3333, 0.4347], ["Ga", 0.8333, 0.6667, 0.4347], ["Ga", 0.8333, 0.1667, 0.4347], ["N", 0.1667, 0.6667, 0.4225], ["N", 0.3333, 1.0, 0.4225], ["N", 0.1667, 0.1667, 0.4225], ["N", 0.3333, 0.5, 0.4225], ["N", 0.5, 0.8333, 0.4225], ["N", 0.5, 0.3333, 0.4225], ["N", 0.6667, 0.6667, 0.4225], ["N", 0.8333, 1.0, 0.4225], ["N", 0.6667, 0.1667, 0.4225], ["N", 0.8333, 0.5, 0.4225], ["N", 0.0, 0.8333, 0.4225], ["N", 1.0, 0.3333, 0.4225], ["Ga", 0.1667, 0.6667, 0.3853], ["Ga", 0.3333, 1.0, 0.3853], ["Ga", 0.1667, 0.1667, 0.3853], ["Ga", 0.3333, 0.5, 0.3853], ["Ga", 0.5, 0.8333, 0.3853], ["Ga", 0.5, 0.3333, 0.3853], ["Ga", 0.6667, 0.6667, 0.3853], ["Ga", 0.8333, 1.0, 0.3853], ["Ga", 0.6667, 0.1667, 0.3853], ["Ga", 0.8333, 0.5, 0.3853], ["Ga", 0.0, 0.8333, 0.3853], ["Ga", 1.0, 0.3333, 0.3853], ["N", 0.0, 0.5, 0.3732], ["N", 0.1667, 0.8333, 0.3732], ["N", 0.0, 0.0, 0.3732], ["N", 0.1667, 0.3333, 0.3732], ["N", 0.3333, 0.6667, 0.3732], ["N", 0.3333, 0.1667, 0.3732], ["N", 0.5, 0.5, 0.3732], ["N", 0.6667, 0.8333, 0.3732], ["N", 0.5, 0.0, 0.3732], ["N", 0.6667, 0.3333, 0.3732], ["N", 0.8333, 0.6667, 0.3732], ["N", 0.8333, 0.1667, 0.3732], ["Ga", 0.0, 0.5, 0.3359], ["Ga", 0.1667, 0.8333, 0.3359], ["Ga", 0.0, 0.0, 0.3359], ["Ga", 0.1667, 0.3333, 0.3359], ["Ga", 0.3333, 0.6667, 0.3359], ["Ga", 0.3333, 0.1667, 0.3359], ["Ga", 0.5, 0.5, 0.3359], ["Ga", 0.6667, 0.8333, 0.3359], ["Ga", 0.5, 0.0, 0.3359], ["Ga", 0.6667, 0.3333, 0.3359], ["Ga", 0.8333, 0.6667, 0.3359], ["Ga", 0.8333, 0.1667, 0.3359], ["N", 0.1667, 0.6667, 0.3238], ["N", 0.3333, 1.0, 0.3238], ["N", 0.1667, 0.1667, 0.3238], ["N", 0.3333, 0.5, 0.3238], ["N", 0.5, 0.8333, 0.3238], ["N", 0.5, 0.3333, 0.3238], ["N", 0.6667, 0.6667, 0.3238], ["N", 0.8333, 1.0, 0.3238], ["N", 0.6667, 0.1667, 0.3238], ["N", 0.8333, 0.5, 0.3238], ["N", 0.0, 0.8333, 0.3238], ["N", 1.0, 0.3333, 0.3238], ["H", 0.3333, 1.0, 0.3044], ["H", 0.1667, 0.1667, 0.3044], ["H", 0.3333, 0.5, 0.3044], ["H", 0.5, 0.8333, 0.3044], ["H", 0.6667, 0.6667, 0.3044], ["H", 0.6667, 0.1667, 0.3044], ["H", 0.8333, 0.5, 0.3044], ["H", 0.0, 0.8333, 0.3044], ["H", 1.0, 0.3333, 0.3044], ["Ga", 0.004, 0.4984, 0.9999], ["Ga", 0.1654, 0.8331, 0.9988], ["Ga", 0.9997, 0.001, 0.0009], ["Ga", 0.1627, 0.3247, 0.9985], ["Ga", 0.3355, 0.6698, 0.9993], ["Ga", 0.3307, 0.1632, 0.9997], ["Ga", 0.5006, 0.497, 0.0006], ["Ga", 0.6637, 0.8312, 0.0006], ["Ga", 0.5032, 0.004, 0.999], ["Ga", 0.6676, 0.3306, 0.0021], ["Ga", 0.8346, 0.6698, 0.0003], ["Ga", 0.8282, 0.1627, 0.9986], ["N", 0.1677, 0.6678, 0.0123], ["N", 0.3327, 0.9975, 0.0114], ["N", 0.1677, 0.1657, 0.0132], ["N", 0.3316, 0.4979, 0.0106], ["N", 0.4992, 0.8353, 0.0119], ["N", 0.4986, 0.3303, 0.0122], ["N", 0.6665, 0.6642, 0.013], ["N", 0.831, 0.9984, 0.012], ["N", 0.6673, 0.1651, 0.0134], ["N", 0.837, 0.5026, 0.0116], ["N", 0.001, 0.8334, 0.0119], ["N", 0.9985, 0.3291, 0.0111], ["Ga", 0.167, 0.6673, 0.0491], ["Ga", 0.3334, 0.9995, 0.0487], ["Ga", 0.1672, 0.1671, 0.0495], ["Ga", 0.3325, 0.4996, 0.0486], ["Ga", 0.4996, 0.834, 0.049], ["Ga", 0.4992, 0.3326, 0.0494], ["Ga", 0.6668, 0.6665, 0.0497], ["Ga", 0.8329, 0.0003, 0.0491], ["Ga", 0.6668, 0.1656, 0.0497], ["Ga", 0.8344, 0.5009, 0.0491], ["Ga", 0.0007, 0.8335, 0.0492], ["Ga", 0.9997, 0.3323, 0.0487], ["N", 0.0, 0.5, 0.0615], ["N", 0.1667, 0.8333, 0.0615], ["N", 0.0, 0.0, 0.0615], ["N", 0.1667, 0.3333, 0.0615], ["N", 0.3333, 0.6667, 0.0615], ["N", 0.3333, 0.1667, 0.0615], ["N", 0.5, 0.5, 0.0615], ["N", 0.6667, 0.8333, 0.0615], ["N", 0.5, 0.0, 0.0615], ["N", 0.6667, 0.3333, 0.0615], ["N", 0.8333, 0.6667, 0.0615], ["N", 0.8333, 0.1667, 0.0615], ["Ga", 0.0, 0.5, 0.0988], ["Ga", 0.1667, 0.8333, 0.0988], ["Ga", 0.0, 0.0, 0.0988], ["Ga", 0.1667, 0.3333, 0.0988], ["Ga", 0.3333, 0.6667, 0.0988], ["Ga", 0.3333, 0.1667, 0.0988], ["Ga", 0.5, 0.5, 0.0988], ["Ga", 0.6667, 0.8333, 0.0988], ["Ga", 0.5, 0.0, 0.0988], ["Ga", 0.6667, 0.3333, 0.0988], ["Ga", 0.8333, 0.6667, 0.0988], ["Ga", 0.8333, 0.1667, 0.0988], ["N", 0.1667, 0.6667, 0.1109], ["N", 0.3333, 1.0, 0.1109], ["N", 0.1667, 0.1667, 0.1109], ["N", 0.3333, 0.5, 0.1109], ["N", 0.5, 0.8333, 0.1109], ["N", 0.5, 0.3333, 0.1109], ["N", 0.6667, 0.6667, 0.1109], ["N", 0.8333, 1.0, 0.1109], ["N", 0.6667, 0.1667, 0.1109], ["N", 0.8333, 0.5, 0.1109], ["N", 0.0, 0.8333, 0.1109], ["N", 1.0, 0.3333, 0.1109], ["Ga", 0.1667, 0.6667, 0.1481], ["Ga", 0.3333, 1.0, 0.1481], ["Ga", 0.1667, 0.1667, 0.1481], ["Ga", 0.3333, 0.5, 0.1481], ["Ga", 0.5, 0.8333, 0.1481], ["Ga", 0.5, 0.3333, 0.1481], ["Ga", 0.6667, 0.6667, 0.1481], ["Ga", 0.8333, 1.0, 0.1481], ["Ga", 0.6667, 0.1667, 0.1481], ["Ga", 0.8333, 0.5, 0.1481], ["Ga", 0.0, 0.8333, 0.1481], ["Ga", 1.0, 0.3333, 0.1481], ["N", 0.0, 0.5, 0.1603], ["N", 0.1667, 0.8333, 0.1603], ["N", 0.0, 0.0, 0.1603], ["N", 0.1667, 0.3333, 0.1603], ["N", 0.3333, 0.6667, 0.1603], ["N", 0.3333, 0.1667, 0.1603], ["N", 0.5, 0.5, 0.1603], ["N", 0.6667, 0.8333, 0.1603], ["N", 0.5, 0.0, 0.1603], ["N", 0.6667, 0.3333, 0.1603], ["N", 0.8333, 0.6667, 0.1603], ["N", 0.8333, 0.1667, 0.1603], ["Ga", 0.0, 0.5, 0.1975], ["Ga", 0.1667, 0.8333, 0.1975], ["Ga", 0.0, 0.0, 0.1975], ["Ga", 0.1667, 0.3333, 0.1975], ["Ga", 0.3333, 0.6667, 0.1975], ["Ga", 0.3333, 0.1667, 0.1975], ["Ga", 0.5, 0.5, 0.1975], ["Ga", 0.6667, 0.8333, 0.1975], ["Ga", 0.5, 0.0, 0.1975], ["Ga", 0.6667, 0.3333, 0.1975], ["Ga", 0.8333, 0.6667, 0.1975], ["Ga", 0.8333, 0.1667, 0.1975], ["N", 0.1667, 0.6667, 0.2097], ["N", 0.3333, 1.0, 0.2097], ["N", 0.1667, 0.1667, 0.2097], ["N", 0.3333, 0.5, 0.2097], ["N", 0.5, 0.8333, 0.2097], ["N", 0.5, 0.3333, 0.2097], ["N", 0.6667, 0.6667, 0.2097], ["N", 0.8333, 1.0, 0.2097], ["N", 0.6667, 0.1667, 0.2097], ["N", 0.8333, 0.5, 0.2097], ["N", 0.0, 0.8333, 0.2097], ["N", 1.0, 0.3333, 0.2097], ["H", 0.3333, 1.0, 0.2291], ["H", 0.1667, 0.1667, 0.2291], ["H", 0.3333, 0.5, 0.2291], ["H", 0.5, 0.8333, 0.2291], ["H", 0.6667, 0.6667, 0.2291], ["H", 0.6667, 0.1667, 0.2291], ["H", 0.8333, 0.5, 0.2291], ["H", 0.0, 0.8333, 0.2291], ["H", 1.0, 0.3333, 0.2291], ["Ca", 0.2123, 0.6219, 0.7502], ["Be", 0.6047, 0.7558, 0.6237], ["O", 0.4512, 0.9076, 0.9106], ["Ca", 0.3533, 0.0167, 0.7337], ["O", 0.828, 0.5986, 0.6561], ["O", 0.6578, 0.8516, 0.6947], ["Be", 0.4526, 0.7179, 0.5864], ["Ca", 0.4427, 0.8285, 0.6794], ["O", 0.5696, 0.8657, 0.8063], ["O", 0.0312, 0.5265, 0.9647], ["O", 0.4961, 0.6335, 0.6072], ["O", 0.1205, 0.7165, 0.6279], ["O", 0.1717, 0.8688, 0.5694], ["Ca", 0.9639, 0.8149, 0.6383], ["Be", 0.7202, 0.3367, 0.8556], ["Ca", 0.3274, 0.4916, 0.9459], ["Be", 0.5251, 0.3376, 0.5785], ["Ca", 0.1306, 0.0098, 0.6964], ["O", 0.1578, 0.8059, 0.9628], ["O", 0.0815, 0.4721, 0.7199], ["O", 0.7896, 0.7064, 0.7006], ["Be", 0.7242, 0.328, 0.9065], ["Ca", 0.3641, 0.552, 0.6449], ["O", 0.5284, 0.7989, 0.6435], ["O", 0.5267, 0.035, 0.9643], ["O", 0.9798, 0.8027, 0.8156], ["O", 0.91, 0.5508, 0.7017], ["O", 0.5961, 0.9645, 0.7482], ["O", 0.6388, 0.7866, 0.9668], ["Ca", 0.6115, 0.9174, 0.9373], ["O", 0.4672, 0.6789, 0.744], ["O", 0.7774, 0.3114, 0.8805], ["Ca", 0.1678, 0.6756, 0.5883], ["O", 0.2488, 0.6014, 0.6736], ["Be", 0.4751, 0.0875, 0.6605], ["O", 0.3617, 0.8161, 0.7201], ["Be", 0.99, 0.3425, 0.5784], ["O", 0.5312, 0.0381, 0.5682], ["O", 0.1375, 0.989, 0.6106], ["O", 0.8644, 0.7986, 0.7698], ["Be", 0.7904, 0.8388, 0.6895], ["O", 0.157, 0.87, 0.6683], ["Be", 0.8488, 0.7633, 0.7989], ["O", 0.5175, 0.3042, 0.6086], ["Ca", 0.5101, 0.3193, 0.9427], ["O", 0.0574, 0.6502, 0.7715], ["O", 0.7628, 0.8227, 0.6211], ["Ca", 0.0083, 0.6087, 0.8148], ["Be", 0.9397, 0.4271, 0.7067], ["O", 0.9601, 0.7474, 0.8925], ["Ca", 0.7399, 0.9926, 0.6497], ["O", 0.7486, 0.3042, 0.6468], ["O", 0.7034, 0.4574, 0.9115], ["O", 0.8107, 0.6759, 0.9641], ["Ca", 0.8416, 0.5061, 0.9483], ["O", 0.0211, 0.021, 0.9667], ["Ca", 0.5556, 0.6192, 0.7096], ["Be", 0.0079, 0.105, 0.6611], ["Be", 0.6735, 0.1812, 0.9555], ["Be", 0.6618, 0.6631, 0.9637], ["O", 0.6044, 0.5963, 0.8635], ["O", 0.6851, 0.3607, 0.5677], ["Be", 0.2222, 0.8434, 0.6444], ["O", 0.3892, 0.1596, 0.9063], ["O", 0.6937, 0.6846, 0.8083], ["Ca", 0.499, 0.3812, 0.8839], ["Ca", 0.6478, 0.4936, 0.8307], ["O", 0.1644, 0.2949, 0.9636], ["Be", 0.2818, 0.2068, 0.914], ["Be", 0.481, 0.822, 0.7368], ["Ca", 0.5309, 0.092, 0.8886], ["Ca", 0.0772, 0.8524, 0.8569], ["O", 0.6421, 0.0152, 0.6126], ["O", 0.3411, 0.0003, 0.7747], ["Be", 0.8388, 0.6154, 0.685], ["O", 0.6221, 0.8414, 0.5712], ["Ca", 0.7205, 0.2398, 0.6012], ["Ca", 0.1962, 0.3951, 0.6936], ["Be", 0.0602, 0.2929, 0.6234], ["Ca", 0.9544, 0.5511, 0.8767], ["Ca", 0.7437, 0.6968, 0.8984], ["Ca", 0.7149, 0.0637, 0.7129], ["Be", 0.3956, 0.274, 0.6873], ["O", 0.5288, 0.4812, 0.5673], ["O", 0.563, 0.2815, 0.8524], ["O", 0.5276, 0.5124, 0.9647], ["O", 0.1399, 0.1094, 0.9256], ["Ca", 0.6462, 0.7904, 0.7745], ["O", 0.119, 0.8624, 0.728], ["Ca", 0.529, 0.0121, 0.7876], ["O", 0.9876, 0.365, 0.6099], ["O", 0.7994, 0.1511, 0.9638], ["O", 0.116, 0.6882, 0.8503], ["Ca", 0.6961, 0.6827, 0.5837], ["Ca", 0.6002, 0.7578, 0.8375], ["O", 0.358, 0.3702, 0.9151], ["Be", 0.1685, 0.6686, 0.9624], ["O", 0.3936, 0.9504, 0.6424], ["Ca", 0.3244, 0.42, 0.5859], ["Ca", 0.9707, 0.5015, 0.6447], ["O", 0.6745, 0.2073, 0.925], ["Ca", 0.2608, 0.1831, 0.6354], ["O", 0.8037, 0.9005, 0.9193], ["Ca", 0.3431, 0.9755, 0.9386], ["O", 0.3163, 0.1568, 0.9646], ["O", 0.4314, 0.4366, 0.6818], ["Ca", 0.1462, 0.7102, 0.6982], ["O", 0.1201, 0.3304, 0.5677], ["Ca", 0.614, 0.403, 0.6458], ["O", 0.3395, 0.1859, 0.7113], ["Ca", 0.8644, 0.0299, 0.5942], ["Be", 0.5635, 0.9438, 0.5852], ["O", 0.3733, 0.2089, 0.5678], ["O", 0.8557, 0.6409, 0.5676], ["Be", 0.8355, 0.4943, 0.5679], ["O", 0.825, 0.4614, 0.8387], ["O", 0.8443, 0.2802, 0.6943], ["O", 0.8483, 0.1946, 0.5702], ["O", 0.2203, 0.3582, 0.6248], ["O", 0.9714, 0.4795, 0.5672], ["O", 0.9766, 0.9569, 0.569], ["Be", 0.7333, 0.2362, 0.6724], ["Be", 0.1718, 0.1491, 0.9563], ["Be", 0.4858, 0.8957, 0.6253], ["O", 0.3311, 0.6256, 0.5681], ["Ca", 0.9153, 0.6858, 0.7394], ["Ca", 0.9841, 0.8705, 0.9357], ["O", 0.1478, 0.1943, 0.6732], ["O", 0.3089, 0.6702, 0.9643], ["O", 0.436, 0.2032, 0.664], ["Be", 0.0881, 0.9349, 0.583], ["O", 0.6783, 0.3211, 0.9675], ["O", 0.9641, 0.1423, 0.6356], ["Ca", 0.3634, 0.0387, 0.5927], ["Ca", 0.113, 0.8783, 0.7776], ["Ca", 0.9452, 0.1271, 0.9377], ["O", 0.9093, 0.958, 0.6737], ["O", 0.5978, 0.0823, 0.6767], ["O", 0.4128, 0.8248, 0.5994]]}, "definitions": "The barrier for holes is the channel's valence edge less the insulator's, and that for electrons is the insulator's conduction edge less the channel's. By our own rule, the glass's valence edge passes over one filled level for every 20 anions, which in oxides usually puts it 0.2 to 0.7 eV under the highest, and with nitrogen can put it further. Its conduction edge passes over up to as many empty levels that are spread over fewer than ten atoms.", "run_times": ["r²SCAN and HSE06 on the channel's crystal (4 atoms): 11 s on 16 vCPUs (Intel Xeon).", "melt, quench and vibrations of the glass with PET-MAD, 6 runs (126 atoms): 2,873 to 4,434 s each on 4 vCPUs (AMD EPYC).", "r²SCAN relaxation of the glass in the DFT code, 6 runs (126 atoms): 297 to 685 s each on 16 vCPUs (Intel Xeon).", "levels of the glass in the DFT code, once with HSE06 and twice with dielectric-dependent PBE0, 6 runs (126 atoms): 255 to 727 s each on 16 vCPUs (Intel Xeon).", "melt and quench of the insulator on the channel with PET-MAD, 10 runs (307 atoms): 1,385 to 1,849 s each on 16 vCPUs (AMD EPYC).", "r²SCAN relaxation of the stack in the DFT code, 10 runs (397 atoms): 502 to 1,401 s each on 16 vCPUs (Intel Xeon)."]}